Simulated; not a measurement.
{"film": "amorphous In–Ga oxide (In:Ga = 1:1)", "defect": "a doubly ionised oxygen vacancy", "series": "Oxygen vacancies in whole cells of amorphous In–Ga–Zn oxides, from film to film", "method": "Plane-wave PAW DFT in our DFT code, at the one k-point (¼, ¼, ¼) and at the film's own fixed lattice. r²SCAN found the structures, with the middle of a smooth cutoff at 330 eV in the searches and then at 540 eV. HSE06, DD-PBE0 and HISS are single points at those structures, at 510 eV. DD-PBE0 has 1/ε∞ = 0.275 of exact exchange, by the film's calculated ε∞, and HISS is a double range-separated hybrid. An even number of electrons was relaxed without spin, and then tested for a lower magnetic state in r²SCAN, but not in the hybrids. \"HSE06, relaxed\" has each structure converged again in HSE06. The search alone was at the k-point (½, ½, ½). A site is named by the metals about its O in the perfect film. A vacancy's site is the O's place that is left over when all O are matched to those by the least movement. The vacancy was relaxed at every O, and again with each near O halfway into it. Further starts came from a learned potential, which relaxed nine hard shakes at every O, and annealed the 16 lowest sites for 16 ps at up to 900 K. The neutral vacancy was relaxed at every O and about the lowest ionised forms, with metals drawn together, but had no anneal of its own, which may raise the level. A neutral form counts only if it keeps its electrons, though one that gives them to the conduction band may lie lower. A minimum or a hop wasn't kept if its atoms that move over 0.5 Å (16 or more, for a neutral form) form a chain across the cell, and so join their own images. A glass can relax for good when it's disturbed. So at low or limiting minima the defect was undone and the film relaxed, and any gain of over 0.05 eV was added back there, and at each minimum that is nearer to that film than to the first. That test can miss a gain, so a low site may still owe some of its depth to one. It can also find a gain that a form hadn't taken, which puts that form too high. A vacancy's O was put back in its own place and in other holes, 24 of them for the lowest sites. A minimum's chain across the cell was counted from the first film. But once the search had ended, up to two refused minima of charge +2 were tested further, if they lay over 0.05 eV under the lowest and had no chain as counted from a film that had relaxed for good. Each was kept if it stayed that low after more tests for a gain, and also after allowing for its change against plain vacancies in a cell four times as large. A gain that those tests found was also added back at any kept minimum that is nearer to its film than to every earlier one. The table's energies are r²SCAN single points at 540 eV on the search's structures. An O's lowest minimum may also be one that the search for hops came upon, and the low sites were searched hardest. The cell's lowest were relaxed again at 540 eV. A linear fit of ours, of the hybrids' energies to interatomic distances, then picked any further minima of charge +2 that a hybrid might put under the lowest, and up to three of those were converged too. One was passed over if it lay in another relaxed film, or if its own or a neighbour's undoing showed a gain in r²SCAN, or by that fit one of over half its depth in a hybrid. No value is the fit's. A formation energy has the Fermi level at the same method's conduction edge, with the atoms at rest, counts O from ½O₂ and H from ½H₂, and has Kumagai and Oba's correction for a charge's images, as the mean over the cell's converged structures at that charge. The level is the Fermi level at which the lowest forms that were found at the two charges tie, wherever they lie in the cell. It's counted from that edge, so one in the gap is negative. Lengths, charges and harmonic wavenumbers are r²SCAN's. In, Ga and Zn count as bonded to O within 2.65, 2.35 and 2.5 Å, and to H within 2.45, 2.2 and 2.25. A bond to O is broken or made if it passes that by 0.15 Å on both sides.", "film's_making": "The film is modelled by 8 cubic, periodic and stoichiometric cells of 180 atoms, with no surface and no hydrogen of their own. A learned potential cooled each from a melt, at 10 K/ps from 1,900 to 700 K, at no pressure. r²SCAN relaxed the cells to zero pressure, though a cube keeps a shear stress of about 1 GPa, and aged them: it put a vacancy (neutral, and +2) or a proton at each O, or a hydride beside each metal atom, relaxed, undid that and relaxed again, and kept any form that was over 0.04 eV lower with no O–O or metal–metal bond. A wider search can still find lower ones. A sputtered or ALD film isn't made so, and its structure may differ.", "known_errors": "In six cells of different compositions, r²SCAN's search for the ionised vacancy went on with more starts at every O, about 65% more hops and a longer anneal at 1,000 K, which lowered the lowest site in two, by 0.05 and 0.15 eV (2 and 10% of the long-range barrier). None of those cells was of lowered density. A minimum that is nearer to several relaxed films than to the first takes the greatest of their gains, which may be too much. At the search's own sites every method takes r²SCAN's gain, which the lowest has in about a third of the cells. Some of a site's depth in a hybrid may be a gain of the film's that r²SCAN lacks. The remaining tests were of defects at single sites in such films. Forms in five compositions were relaxed again in cells eight times as large, in r²SCAN at the lower cutoff and with no new search. Some bare vacancies then gave their electrons to the band, and fell by 0.4 to 1.5 eV (30% of r²SCAN's gap or more), so the small cell can hold forms that a film wouldn't. They were all three neutral ones whose filled level lay within 0.3 eV of the conduction edge, three of 13 from there to 0.7, and seven of nine at +1 within 0.6, but none of 13 deeper forms. With electrons kept at the defect, 39 levels moved by 0.05 eV (root mean square; 4% of that gap), and 81 formation energies by 0.06, but 20 others, in which more than five atoms move over 0.5 Å, by 0.18 (15%). At the same structures, 16 r²SCAN levels differed in VASP by 0.04 eV, and 40 formation energies by 0.07 (root mean squares; 3 and 5% of the gap). From each method's conduction edge, 29 levels lay on average 0.57 eV higher in r²SCAN than in the RPA with G₀W₀'s edge, and 0.40 higher in HSE06 (19 and 14% of G₀W₀'s gap). DD-PBE0's and HISS's differed from the RPA's by 2 and 5% of it (root mean squares), though their gaps are 17% wider.", "lab_check": "We found no measured thermodynamic level or formation energy of this defect in an amorphous film, so those and their trends with composition are unchecked. In crystalline ZnO, each method makes the vacancy deep, with no stable +1 charge, as is observed. Its filled level's depth there was 32% (1.0 eV) less than its absorption peak's energy in HSE06, which misses our bar of 0.8 eV, and 9 to 11% less in DD-PBE0 and HISS. With no bar set, 53 neutral vacancies' filled levels in amorphous InGaZnO₄ were compared with the mean optical depths of states in two sorts of transistor, which were put down to vacancies only by comparison with DFT. On average HSE06's were 17 and 31% too shallow, DD-PBE0's 36 and 13% too deep, and HISS's within 15%. HSE06's gap of amorphous InGaZnO₄ is 21% under measured ones, and DD-PBE0's and HISS's are 8 to 9% over.", "cell": {"name": "cell 8", "atoms": "In36 Ga36 O108", "side_Å": 13.16, "film's_density_g/cm³": 6.02, "defects_per_cm³": "4e+20"}, "table_in_r²SCAN": {"columns": "the O that was taken out and its metals; after a plain relaxation, the O whose place is vacant, the furthest move of an atom in Å and the energy; and the energy of the lowest minimum that was found with the first O's place vacant. Energies are in eV, over the table's lowest.", "rows": ["72 InGa2 72 1.6 1.96 1.83", "73 In2Ga 107 3.0 1.36 2.81", "74 InGa2 74 0.8 0.73 0.66", "75 In2Ga 75 0.8 0.64 0.64", "76 In2Ga 76 0.6 3.13 3.13", "77 InGa2 77 1.2 1.86 1.35", "78 InGa2 169 2.1 0.58 2.23", "79 In2Ga2 79 0.5 1.74 0.79", "80 In2Ga 80 1.0 1.68 1.68", "81 Ga3 164 2.3 0.71 none", "82 InGa2 156 1.5 2.90 3.73", "83 InGa2 83 0.8 1.34 1.12", "84 Ga3 134 1.5 2.94 3.61", "85 In2Ga 85 1.1 2.68 2.13", "86 InGa2 86 1.3 2.06 2.06", "87 In2Ga2 87 0.7 1.90 1.79", "88 In3Ga 88 0.5 1.70 1.70", "89 In2Ga 89 0.9 3.28 3.28", "90 In4 117 2.8 1.59 3.15", "91 In2Ga 94 2.1 2.32 none", "92 InGa2 98 2.5 1.38 1.87", "93 InGa2 93 1.1 2.03 2.03", "94 In4 94 0.6 2.32 2.32", "95 In2Ga 95 0.8 1.77 1.04", "96 InGa2 96 1.3 2.53 2.53", "97 In3Ga 98 2.4 1.38 2.99", "98 InGa2 98 0.7 1.38 1.35", "99 InGa2 99 1.1 2.31 2.31", "100 In2Ga 100 0.8 1.85 1.72", "101 In3Ga 111 2.5 0.32 none", "102 In3Ga 102 0.6 2.30 2.30", "103 In2Ga 103 1.0 2.13 2.13", "104 In2Ga2 104 0.4 2.22 1.71", "105 InGa2 105 0.9 1.27 1.27", "106 Ga2 106 1.2 2.20 1.45", "107 In3 107 1.1 1.26 0.73", "108 In3Ga 108 0.6 2.02 2.02", "109 In2Ga 109 0.9 2.67 2.67", "110 In2Ga 110 0.8 1.75 1.24", "111 In3Ga 111 0.6 0.50 0.14", "112 In3Ga 112 1.1 1.94 1.86", "113 In2Ga2 113 0.9 3.25 3.25", "114 InGa3 114 0.9 2.84 2.39", "115 In3 115 0.7 2.26 2.17", "116 In2Ga2 116 0.9 2.70 2.70", "117 In2Ga 117 0.6 1.59 1.35", "118 InGa2 118 0.6 3.72 3.72", "119 In2Ga 119 1.1 0.89 0.47", "120 In2Ga 120 0.9 2.56 1.76", "121 InGa2 121 1.0 2.15 2.06", "122 InGa2 122 0.6 3.45 3.45", "123 In2Ga 123 0.5 0.92 0.92", "124 In2Ga 146 2.8 0.55 none", "125 In3Ga 164 1.8 0.18 0.29", "126 In2Ga 126 1.2 0.83 0.83", "127 In2Ga2 127 0.9 2.61 2.61", "128 In2Ga2 128 1.3 2.55 2.46", "129 In2Ga 119 2.1 1.06 1.68", "130 In2Ga 130 0.9 1.77 1.77", "131 In2Ga2 131 1.2 1.71 1.71", "132 In2Ga2 132 1.3 1.21 0.80", "133 Ga3 133 1.1 2.27 2.27", "134 InGa2 132 1.7 1.08 1.92", "135 InGa2 135 1.3 0.81 0.50", "136 Ga3 136 1.4 1.85 1.85", "137 In2Ga2 137 0.6 1.18 1.18", "138 InGa2 138 0.7 2.69 2.69", "139 In2Ga 139 0.6 1.83 1.36", "140 In3 140 0.4 2.11 2.11", "141 In2Ga2 148 2.3 1.09 none", "142 In4 142 0.7 1.76 1.76", "143 Ga3 143 1.7 3.29 3.29", "144 In2Ga 144 0.8 1.82 1.60", "145 Ga3 145 0.8 2.91 2.91", "146 InGa2 146 0.7 0.55 0.55", "147 InGa2 147 1.0 1.92 1.92", "148 In2Ga2 148 0.8 1.09 1.05", "149 InGa2 169 2.4 0.87 1.67", "150 In3Ga 150 0.7 1.15 0.65", "151 In3Ga 151 0.5 1.71 1.29", "152 In4 142 2.5 1.76 none", "153 In2Ga 153 0.7 2.89 2.61", "154 In2Ga 154 0.6 2.27 1.93", "155 In2Ga 155 1.1 0.56 0.23", "156 In2Ga 156 0.8 2.49 2.36", "157 In3 157 0.9 1.87 1.87", "158 InGa2 158 0.5 1.72 1.57", "159 In2Ga2 159 1.2 1.93 1.93", "160 InGa3 160 0.5 2.65 2.65", "161 InGa2 161 1.4 1.78 1.78", "162 In3Ga 159 2.4 1.93 3.73", "163 In2Ga 163 1.0 2.59 1.78", "164 InGa3 164 0.9 0.71 0.00", "165 In3Ga 165 0.3 1.76 1.76", "166 In3Ga 111 1.5 0.18 0.19", "167 InGa2 167 1.0 3.22 3.22", "168 In2Ga 168 0.7 2.22 2.18", "169 In2Ga2 169 0.8 0.88 0.58", "170 In2Ga 170 1.1 2.32 2.19", "171 InGa2 171 1.1 1.76 1.76", "172 InGa2 172 0.6 2.61 2.42", "173 InGa2 173 1.2 1.86 1.86", "174 In3Ga 174 0.7 2.33 2.33", "175 In3Ga 175 1.2 1.72 1.43", "176 In3Ga 176 1.0 1.50 0.86", "177 In3 177 0.4 2.59 2.59", "178 In2Ga 178 0.9 2.10 2.01", "179 In2Ga 179 0.9 2.06 2.04"], "after_a_plain_relaxation": {"mean_eV": 1.85, "standard_deviation_eV": 0.78, "mean_by_metals_eV": {"In3Ga": "1.41 at 16 sites", "In4": "1.86 at 4 sites", "In2Ga2": "1.86 at 14 sites", "InGa2": "1.88 at 28 sites", "In2Ga": "1.89 at 31 sites", "In3": "2.02 at 5 sites", "InGa3": "2.07 at 3 sites", "Ga3": "2.33 at 6 sites"}}}, "cell's_gap_eV": {"r²SCAN": 1.48, "HSE06": 2.55, "DD-PBE0": 3.5, "HISS": 3.57, "HSE06, relaxed": 2.63}, "lowest_at_charge_+2": [{"site": "O 164 (InGa3)", "its_metals_in_the_perfect_film_(and_how_many_O_each_has)": "Ga at 1.84 Å (4 O), Ga at 2.08 Å (5 O), Ga at 2.18 Å (5 O), In at 2.23 Å (6 O)", "film's_change": {"furthest_move": "O by 1.44 Å", "move_over_0.5_Å": "9 O, 4 Ga and 1 In", "bonds_broken": "4 In–O and 7 Ga–O", "bonds_made": "4 In–O and 4 Ga–O"}, "atoms_within_3.5_Å_xyz": "O 1.75 0.11 0.07; Ga 0.89 0.05 -1.57; O -0.08 -0.18 1.99; Ga 1.05 1.17 1.42; O 0.01 1.71 -1.60; Ga -1.32 2.01 -0.37; In -0.09 -2.16 1.20; O 0.03 -1.54 -1.98; O -0.24 2.48 1.04; O -2.11 -2.03 0.70; O -2.90 1.23 0.23; O 1.63 -2.92 0.31; O -2.59 -0.35 -2.18", "formation_energy_eV": {"r²SCAN": 1.72, "HSE06": 1.92, "DD-PBE0": 2.72, "HISS": 2.76, "HSE06, relaxed": 1.99}, "notes": ["Here or in a minimum beside it the film itself has relaxed for good, for which 0.07 eV, from the search, was added to every method's energy."]}, {"site": "O 111 (In3Ga)", "its_metals_in_the_perfect_film_(and_how_many_O_each_has)": "In at 2.01 Å (6 O), Ga at 2.02 Å (5 O), In at 2.26 Å (7 O), In at 2.29 Å (6 O)", "film's_change": {"furthest_move": "O by 1.57 Å", "move_over_0.5_Å": "6 O, 2 Ga and 2 In", "bonds_broken": "5 In–O and 3 Ga–O", "bonds_made": "6 In–O"}, "atoms_within_3.5_Å_xyz": "O 0.65 0.38 1.27; In 1.88 -0.11 -0.44; In -1.38 1.24 0.96; O -1.61 -0.95 0.97; O 0.66 -1.51 -1.33; Ga 0.07 -1.24 1.93; In -1.79 -1.21 -1.21; O -2.08 0.97 -1.06; O 1.23 -2.45 1.26; O 2.36 1.96 0.06; O -0.17 3.00 0.81; O -1.11 -0.51 -3.03; Ga 0.72 -0.71 -3.11; O 2.25 0.39 -2.56", "formation_energy_eV": {"r²SCAN": 1.85, "HSE06": 1.96, "DD-PBE0": 2.8, "HISS": 3.01, "HSE06, relaxed": 2.02}}], "lowest_at_charge_0,_from_228_starts": [{"site": "O 146 (InGa2)", "trapped_electrons": {"of_the_highest_filled_level": "Ga with 3 O has 22% (and gains 0.60 e), In with 4 O has 17% (and gains 0.53 e)", "closest_of_those_metals": "Ga–In at 2.64 Å, against 3.10 in the perfect film"}, "film's_change": {"furthest_move": "O by 0.50 Å"}, "atoms_within_3.5_Å_xyz": "Ga -0.42 -0.39 -1.52; In 1.09 1.56 -0.57; O -0.74 0.07 1.97; O -2.11 0.18 -0.93; Ga -2.23 0.30 0.91; In 0.13 -1.87 2.12; O 2.79 0.36 0.29; O 0.09 2.60 1.19; O -1.38 -2.44 0.63; O 1.77 -2.30 0.75; Ga 0.56 1.19 2.76; O -0.48 -2.20 -2.23; O 0.00 0.24 -3.22", "formation_energy_eV": {"r²SCAN": 2.79, "HSE06": 2.53, "DD-PBE0": 2.57, "HISS": 2.8, "HSE06, relaxed": 2.55}}, {"site": "O 135 (InGa2)", "trapped_electrons": {"of_the_highest_filled_level": "Ga with 3 O has 21% (and gains 0.67 e), In with 4 O has 17% (and gains 0.53 e)", "closest_of_those_metals": "Ga–In at 2.63 Å, against 3.40 in the perfect film"}, "film's_change": {"furthest_move": "O by 0.77 Å", "move_over_0.5_Å": "1 O and 1 Ga", "bonds_broken": "1 Ga–O", "bonds_made": "1 Ga–O"}, "atoms_within_3.5_Å_xyz": "Ga 1.04 -0.61 -0.77; O 1.60 0.08 0.85; In -1.58 -0.34 -0.91; Ga 0.31 0.14 2.20; O -1.19 -1.00 2.18; O -2.64 1.14 0.18; O -0.41 1.83 2.40; O 2.51 0.09 -1.73; O 1.65 -2.42 -1.23; O -0.94 -1.88 -2.53; O 0.92 -2.69 1.71; O -2.51 -2.17 -0.28", "formation_energy_eV": {"r²SCAN": 3.01, "HSE06": 2.76, "DD-PBE0": 2.8, "HISS": 3.07, "HSE06, relaxed": 2.77}}], "level_(+2/0)_from_the_conduction_edge_eV": {"r²SCAN": 0.54, "HSE06": 0.31, "DD-PBE0": -0.08, "HISS": 0.02, "HSE06, relaxed": 0.28}, "methods_agree_on_its_sign": false, "notes": ["The defect was undone at 64 minima of charge +2, and gains of up to 0.07 eV were added back at 27 of all 505."], "run_times": ["rough r²SCAN relaxations of a search, in our DFT code, 134 runs (179 atoms): 125 to 1,674 s each on 4 vCPUs (AMD EPYC, Intel Xeon).", "relaxations with a learned potential, and not DFT, 2 runs (179 atoms): 53 to 54 s each on one shared H100.", "anneals by molecular dynamics, and relaxations with a learned potential, and not DFT, 2 runs (179 atoms): 333 to 373 s each on one shared H100.", "r²SCAN single points at the search's sites, with the search for lower states, in our DFT code, 7 runs (179 atoms): 1,607 to 5,104 s each on 8 vCPUs (AMD EPYC, Intel Xeon).", "r²SCAN relaxation and single point, in our DFT code, 12 runs (179 atoms): 187 to 456 s each on 8 vCPUs (AMD EPYC, Intel Xeon).", "single points in HSE06, DD-PBE0, HISS, with the search for lower states, in our DFT code, 22 runs (179 atoms): 41 to 78 s each on one H100.", "HSE06 relaxation and single point, in our DFT code, 12 runs (179 atoms): 24 to 34 s each on one H100.", "r²SCAN relaxation and single point, in our DFT code (180 atoms): 12 s on one H200.", "single points in HSE06, DD-PBE0, HISS, with the search for lower states, in our DFT code (180 atoms): 46 s on one H200.", "HSE06 relaxation and single point, in our DFT code (180 atoms): 25 s on one H200.", "rough r²SCAN relaxations of a search, in our DFT code (180 atoms): 45 s on 8 vCPUs (AMD EPYC).", "single points in r²SCAN, HSE06, DD-PBE0, HISS, with the search for lower states, in our DFT code (180 atoms): 130 s on one H200.", "single points in HSE06, with the search for lower states, in our DFT code (180 atoms): 44 s on one H200.", "the whole cell's rough r²SCAN force constants, by finite differences, in our DFT code, 19 runs (179 atoms): 130 to 182 s each on one H100.", "r²SCAN saddle search and single point, in our DFT code, 10 runs (179 atoms): 228 to 420 s each on 8 vCPUs (AMD EPYC, Intel Xeon).", "HSE06 saddle search and single point, in our DFT code, 10 runs (179 atoms): 31 to 43 s each on one H100.", "the molecule O₂ in each method, in our DFT code (2 atoms): 256 s on 8 vCPUs (AMD EPYC)."]}